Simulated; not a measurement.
{"formula": "C6H2O2N2Cl2", "space_group": "P-1", "property": "Bader charges", "method": {"name": "r²SCAN+rVV10, with Bader's analysis of the density", "program": "our DFT code", "known_error": "In our tests on over 100 crystals, our DFT code's and VASP's mean charges of an element differed by 0.01 e in the median, and by about 0.3 e at most, in perchlorates, where our DFT code's match a calculation with all the electrons."}, "notes": ["Sites are numbered by element in the order of the structure's list, and are given only where an element's atoms differ by 0.05 e or more.", "A Bader charge is not an oxidation state: in a salt it's usually smaller, and in an alloy it also counts how the atoms share the space.", "Our own script averages the atoms' charges, and gives any maximum of the density on a bond between two like atoms of a non-metal or metalloid to those atoms."], "caution": "The crystal's structure or ground state is in some doubt; see the notes after the results.", "values": {"mean_charges_e": {"C": 0.24, "H": 0.11, "O": -0.4, "N": -0.25, "Cl": -0.18}, "charges_of_unlike_sites_e": {"C1": 0.13, "C2": 0.62, "C3": 0.49, "C4": 0.05, "C5": 0.1, "C6": 0.04, "O1": -0.35, "O2": -0.46, "N1": -0.5, "N2": -0.01}, "mean_basin_volumes_Å3": {"C": 9.2, "H": 6.2, "O": 14.4, "N": 11.5, "Cl": 28.4}}, "structure": {"cell": {"a": 7.157, "b": 7.551, "c": 8.102, "alpha": 91.95, "beta": 110.02, "gamma": 115.98}, "sites": [["C", "2i", 0.0273, 0.2639, 0.3944], ["C", "2i", 0.0364, 0.2873, 0.0921], ["C", "2i", 0.1273, 0.3677, 0.2801], ["C", "2i", 0.1619, 0.9202, 0.6838], ["C", "2i", 0.1637, 0.9014, 0.9843], ["C", "2i", 0.2562, 0.0016, 0.8718], ["H", "2i", 0.2449, 1.0059, 0.602], ["H", "2i", 0.4068, 0.1473, 0.9265], ["O", "2i", 0.3313, 0.5699, 0.1434], ["O", "2i", 0.4527, 0.6774, 0.4491], ["N", "2i", 0.1594, 0.4081, 0.0126], ["N", "2i", 0.3115, 0.5456, 0.3165], ["Cl", "2i", 0.1357, 0.3653, 0.6197], ["Cl", "2i", 0.2828, 0.9959, 0.2121]], "relaxed_in": "r²SCAN+rVV10", "starting_structure": "a measured one from the Crystallography Open Database"}, "ground_state": {"method": "r²SCAN+rVV10", "program": "our DFT code", "energy_above_hull_meV_per_atom": 544, "magnetic_order": "none"}, "notes_on_the_results": {"notes": ["The basins leave out 2% of the cell, where the density is under 0.001 electrons per bohr³.", "The remaining notes are on the crystal's structure and ground state.", "In our tests on crystals of molecules, so narrow a gap in r²SCAN+rVV10 was typically 25 to 40% narrower than HSE06's, which may itself be too narrow."]}, "run_times": {"this_property": ["Our DFT code, r²SCAN+rVV10 single point with Bader charges (28 atoms, 120 k-points): 20 s on 16 vCPUs (AMD EPYC)."]}}